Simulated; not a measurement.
{"formula": "Rb2Cu2NpTe4", "space_group": "C2/m", "property": "band gap", "method": {"name": "HSE06, without phonons or spin–orbit coupling", "program": "dft", "known_error": "We have no test on such magnets, and in our tests on four magnetic dioxides of actinides HSE06 missed the measured gap by 0.3 eV on average."}, "notes": ["Whether the gap is direct is judged in the zone of the magnetic cell, which is twice as large as the crystal's primitive cell and folds its bands.", "Spin–orbit coupling, which is left out, splits a partly filled f shell, and may change this gap markedly.", "The remaining notes are on the crystal's structure and ground state.", "A partly filled 5f shell has several states in r²SCAN, and a calculation can end in one that is up to 0.1 eV per atom above the lowest, with another gap and another ranking of the magnetic orders.", "The ground state's moments on neptunium are the spins alone, without the orbital moments that spin–orbit coupling brings. The real moments on neptunium, and their order, may be quite different, or they may vanish.", "r²SCAN+rVV10 can choose the wrong magnetic order, or give one to a crystal that really has none."], "caution": "The crystal's structure or ground state is in some doubt; see the notes after the results.", "values": {"band_gap_eV": 0.61, "gap_type": "indirect", "least_direct_gap_eV": 0.8, "band_gap_with_spin_orbit_eV": null}, "structure": {"cell": {"a": 15.854, "b": 4.36, "c": 8.569, "beta": 109.13}, "sites": [["Rb", "4i", 0.1356, 0, 0.5588], ["Cu", "4i", 0.3188, 0, 0.0111], ["Np", "2a", 0, 0, 0], ["Te", "4i", 0.2005, 0, 0.1729], ["Te", "4i", 0.4776, 0, 0.2355]], "relaxed_in": "r²SCAN+rVV10", "starting_structure": "a calculated one from the Alexandria database"}, "ground_state": {"method": "r²SCAN+rVV10", "program": "dft", "energy_above_hull_meV_per_atom": 3, "band_gap_eV": 0.25, "band_gap_with_spin_orbit_eV": 0.23, "magnetic_order": "antiferromagnetic"}, "notes_on_the_results": {"notes": ["HSE06 with spin–orbit coupling isn't set up here for magnets. The change that the coupling makes in r²SCAN+rVV10 would leave a gap of 0.59 eV, but what it does to this partly filled shell there needn't hold in HSE06.", "The remaining notes are on the crystal's structure and ground state.", "The ground state's band edges weren't searched for again with spin–orbit coupling, so its gap with that may be too wide."]}, "run_times": {"this_property": ["HSE06 single point with band energies, 5 runs (18 atoms, 18 k-points, spin-polarised): from 21 min to 63 min (both of those: bands at 7 k-points) on 32 vCPUs (Intel Xeon), summing to 2.6 h.", "PBEsol+U single point, 2 runs (18 atoms, 8 k-points, spin-polarised): 47 s to 9.5 min each on 4 vCPUs (Intel Xeon).", "PBEsol+U search for the lowest filling of the orbitals (18 atoms, 8 k-points, spin-polarised, light settings): 16 min on 4 vCPUs (Intel Xeon).", "Together these used 85 vCPU-hours."]}}